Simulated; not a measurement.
{"formula": "YCd3", "space_group": "Cmcm", "property": "phonon-limited electrical resistivity", "method": {"name": "Harmonic phonons and their coupling to the electrons by linear response in r²SCAN, without spin–orbit coupling, and then the Boltzmann equation, whose result our own script scales to the converged plasma energy", "program": "dft", "known_error": "In our tests it gave 0.35 to 1.6 times the measured resistivities of 37 compounds, and typically 0.85 times."}, "notes": ["The mesh of phonons stands for a supercell 12 Å wide. The electrons' smearing of 0.4 eV, with which the phonons were calculated, can hide a weak charge-density wave. For the sums over the Fermi surface, the phonons and their coupling were interpolated onto a much denser mesh.", "The resistivity that is given without an axis is the inverse of the conductivity's mean over directions, the mean free path is a mean too, and the plasma energy a root mean square.", "In our tests on 20 superconductors, λ in r²SCAN was typically 1.5 times the value inferred from experiment."], "caution": "Some of these results are doubtful; see the notes after them.", "structure": {"cell": {"a": 7.044, "b": 10.934, "c": 4.845}, "sites": [["Y", "4c", 0, 0.1389, 0.25], ["Cd", "4c", 0, 0.6732, 0.25], ["Cd", "8g", 0.2153, 0.4076, 0.25]], "relaxed_in": "r²SCAN", "starting_structure": "a measured one from the Crystallography Open Database"}, "values": {"resistivity_300K_microohm_cm": 19, "resistivity_by_axis_300K_microohm_cm": {"a": 27, "b": 19, "c": 15}, "resistivity_rise_300K_percent_per_K": 0.34, "resistivity_77K_microohm_cm": 4.0, "resistivity_of_8nm_wire_along_best_of_three_axes_300K_microohm_cm": 26, "current_weighted_mean_free_path_300K_nm": 9.0, "drude_lifetime_300K_fs": 12, "electronic_thermal_conductivity_by_wiedemann_franz_300K_W_per_m_K": 38, "plasma_energy_eV": 4.7, "plasma_energy_by_axis_eV": {"a": 4.0, "b": 4.6, "c": 5.4}, "root_mean_square_fermi_speed_1e6_m_per_s": 0.67, "states_of_both_spins_at_fermi_level_per_eV_per_atom": 0.43, "electron_phonon_coupling_lambda": 0.35, "transport_electron_phonon_coupling": 0.36, "phonon_energy_below_which_half_of_the_transport_coupling_lies_meV": 9.4, "phonon_energy_below_which_half_of_the_resistivity_at_77K_lies_meV": 8.6}, "ground_state": {"method": "r²SCAN", "program": "dft", "energy_above_hull_meV_per_atom": 0, "magnetic_order": "none"}, "notes_on_the_results": {"notes": ["The density of states is averaged over much less than 0.1 eV, and a mean over that range differs from it.", "In μΩ cm, the resistivity is 1207 times the transport coupling, λ_tr, over the square of the plasma energy in eV, times 0.98 for how fully 300 K excites the phonons, and times 1.00 for the rest: the current favours the states that scatter least, and the bands change within kT of the Fermi level. The rise with temperature and the value at 77 K are by Ziman's formula, which at 77 K lay 10 to 80% above the full Boltzmann equation in our tests.", "The wire is a square one along c, the best of three directions at right angles, whose walls scatter every electron diffusely. Wires in other directions may differ: in our two tests on cubic metals, they gave up to 7% more in NiAl, and about twice as much in ReO₃.", "The mean free path isn't scaled to the converged plasma energy, and its convergence with the mesh for the Fermi surface wasn't checked. With an eighth of the points on the mesh for the Fermi surface, the resistivity comes out within 1%, and the wire's differs by under 1%. The full mesh's density of states is within 3% of the converged one. The phonons' own mesh wasn't refined. At q = (0.5, 0.5, 0) and q = (0.5, 0.5, 0.5) in the reciprocal axes of the cell that is given, where a distortion would double the primitive cell, the phonons are merely interpolated, so an instability there could be missed."]}, "run_times": {"this_property": ["r²SCAN single point, 2 runs (8 atoms): 6 s (75 k-points) and 21 s (480 k-points) on 4 vCPUs (AMD EPYC).", "r²SCAN relaxation (8 atoms, 192 k-points, 5 steps): 11 s on 16 vCPUs (AMD EPYC).", "r²SCAN DFPT electron–phonon coupling with its ground state, Boltzmann resistivity and Eliashberg equations (8 atoms, 216 k-points, 8-point q-mesh, 4,096-point fine k- and q-mesh): 36 min on 60 vCPUs (Intel Xeon).", "Together these used 36 vCPU-hours."]}}